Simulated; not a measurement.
{"material": "amorphous SiO₂/largely crystalline HfO₂ with an oxide layer of 50% Ba and 50% Dy", "family": "dipole layers between amorphous silica and largely crystalline hafnia", "design": {"dopant": "Dy", "codopant": "Ba", "share": 50}, "added_cations_1e14_per_cm2": {"Ba": 3.63, "Dy": 3.63}, "method": "Learned potentials made this structure. NEP89 quenched the two films, and PET-MAD relaxed them, and then, with every mass set to 25 u, melted the middle of the stack at 5000 K, held it at 3200 K for 4.5 ps, cooled it to 1400 K in 9 ps and then to 100 K, and relaxed it. r²SCAN in our DFT code at 500 eV (PAW, Γ point, dipole correction) then relaxed it for up to 12 steps, towards 0.12 eV/Å. Atoms tagged 0 stayed where the potentials put them, and those tagged 2 moved as one body. The undoped stacks' and crystalline oxides' values were calculated beforehand in our DFT code, with the same PAW files. A threshold shift is the vacuum step of a blank, which is the same stack with a layer of HfO₂, less this stack's. The learned potential is poor for open 4f shells, so it melted Y in place of Dy, and only the DFT relaxation tells the two apart. There Dy is trivalent, with its 4f electrons held in the core, so their levels are left out of the gap.", "check_against_measurements": "This method missed its check: for six elements, differences between mean shifts were 0.32 V off, where 0.25 was allowed and predicting no change gives 0.44. That supports a large change's direction, and not its size. The other quantities are unchecked. No measured shift was compared for Ba. Measured with Dy alone, in other stacks: about −0.25 V from a 1 nm cap, of which an unknown share reached the interface (Van Elshocht et al., Journal of Vacuum Science and Technology B 27, 209, 2009).", "limits": "There is no silicon channel, gate metal or fixed charge, and the layer was put at the interface by hand. The potentials have no explicit long-range electrostatics. PET-MAD's energies favour large dipoles more than r²SCAN's do, so it probably exaggerates differences between layers. The slab's free faces can set its gap. The melt's height is fixed by an assumed volume for each oxide, which the added thickness mostly repeats.", "note": "This is one small glass. Its step scatters from glass to glass by 0.6 to 1.2 V, depending on the layer, so only the mean of many is a prediction. A state's shares are as our DFT code divides it among the atoms, and another division would give other shares.", "caution": "Some of these results are doubtful; see the notes after them.", "zero_of_the_shifts": "The blank only adds HfO₂ to HfO₂, which should shift nothing, yet its vacuum step lies 0.26 ± 0.05 V from that of the stack with no layer, for an unknown cause. So the zero of these shifts is unsure by about that much, and those from the blank were mostly more negative than the measured ones.", "threshold_shift_of_all_cells_V": {"mean": -0.98, "standard_error": 0.08, "cells": 128, "mean_from_the_stack_with_no_layer": -0.715}, "r2SCAN": {"vacuum_step_hafnia_less_silica_eV": 0.154, "slab_gap_eV": 3.421, "highest_filled_state_shares": {"Si": 0.0, "O": 0.94, "Hf": 0.05, "Ba": 0.0, "Dy": 0.0}, "lowest_empty_state_shares": {"Si": 0.0, "O": 0.41, "Hf": 0.59, "Ba": 0.0, "Dy": 0.0}, "threshold_shift_V": -1.315, "largest_force_left_eV_per_angstrom": 0.099, "dopants": {"Ba": {"effective_coordination_number": 5.58, "oxygen_bond_angstrom": 2.723, "share_of_its_oxygens_on_Si": 0.64, "share_of_its_oxygens_on_Hf": 0.41}, "Dy": {"effective_coordination_number": 4.82, "oxygen_bond_angstrom": 2.239, "share_of_its_oxygens_on_Si": 0.42, "share_of_its_oxygens_on_Hf": 0.63}}, "Si_O_Si_bridges": 44, "oxygens_on_one_Si": 9, "O_O_bonds": 0}, "structure_from_the_learned_potentials": {"cell_angstrom": [10.5, 10.5, 30.0], "elements": "Si Si O O Si O Si O Si Si O O O O O O Si O O Si O O Si O O O O O Si O O O O Si O O Si Si O O Si O Si Si O O Si Si O O O O O O Si O O O O O O O Si O O Si O Si Si O O Si O O O O O O Hf O Hf O O O Hf O O O O O O O Hf O O Hf O O O Hf O Hf Hf Hf Hf O Hf O Hf Hf O Hf O O O O O Hf O O Hf Hf O O Hf Hf O O O O O O O O O Hf Hf O O O Hf O Hf Hf O Ba Ba Dy O Dy O O Ba O O O O Dy O Dy Ba O", "tags": "010100001110000111011110010011111110011000011100010101100011100111101110222111122111211111221222111121221221211221212112212121111211122211211112111111111111111111", "positions_angstrom": [[4.026, 0.804, 6.259], [6.934, 1.955, 12.78], [7.85, 9.579, 5.413], [7.461, 6.854, 9.974], [6.425, 9.243, 6.171], [7.815, 1.216, 8.627], [9.622, 6.257, 6.089], [5.628, 2.714, 8.907], [4.297, 7.516, 11.104], [2.09, 0.722, 11.491], [0.739, 5.782, 12.2], [0.784, 2.546, 5.568], [5.471, 4.987, 5.62], [0.204, 5.222, 5.388], [9.85, 6.064, 7.707], [4.933, 7.4, 9.576], [6.624, 1.696, 9.695], [1.963, 10.417, 10.044], [6.724, 6.075, 7.681], [6.155, 6.392, 9.182], [0.466, 4.095, 9.834], [3.305, 3.952, 10.237], [1.846, 3.189, 10.089], [9.876, 7.841, 5.742], [8.093, 5.905, 5.579], [7.327, 8.471, 12.055], [2.8, 4.302, 5.508], [1.184, 4.244, 7.581], [6.533, 7.417, 13.071], [5.707, 0.428, 10.139], [1.073, 6.502, 9.474], [2.246, 2.186, 8.912], [8.123, 2.768, 16.036], [4.613, 3.964, 9.224], [5.682, 4.996, 9.863], [3.598, 0.368, 7.793], [8.024, 10.09, 8.537], [0.849, 6.947, 11.066], [7.622, 6.241, 13.168], [4.524, 2.376, 6.103], [1.084, 0.961, 5.872], [5.212, 10.276, 5.787], [9.383, 9.387, 5.983], [8.247, 8.027, 10.786], [1.46, 2.23, 11.36], [4.418, 9.093, 11.521], [1.238, 4.073, 5.969], [2.177, 0.593, 8.582], [4.113, 4.438, 7.76], [8.408, 1.83, 13.544], [6.049, 7.687, 5.772], [2.864, 6.834, 11.287], [2.629, 0.649, 5.391], [8.343, 9.419, 9.957], [9.134, 2.805, 14.761], [6.734, 9.429, 7.773], [9.28, 9.691, 7.588], [1.032, 0.646, 7.459], [7.266, 2.267, 11.11], [10.385, 8.622, 14.193], [1.436, 0.046, 12.828], [10.432, 10.447, 5.29], [4.257, 4.004, 6.203], [6.079, 0.532, 12.724], [6.12, 3.129, 13.425], [1.148, 8.931, 13.211], [9.618, 7.217, 10.982], [0.467, 5.274, 8.601], [5.021, 0.072, 11.568], [6.052, 8.089, 14.45], [2.35, 8.246, 14.088], [6.55, 6.152, 6.086], [5.547, 9.779, 23.898], [8.013, 8.36, 22.555], [2.998, 9.902, 24.011], [9.616, 3.016, 19.849], [9.64, 4.572, 17.79], [3.175, 7.017, 16.603], [1.239, 7.913, 16.038], [0.02, 9.93, 24.054], [9.849, 1.356, 23.701], [1.445, 8.141, 18.207], [0.235, 8.169, 21.955], [1.611, 6.513, 20.247], [9.616, 4.693, 23.568], [0.078, 2.2, 15.229], [7.644, 5.956, 15.958], [2.763, 4.07, 14.39], [6.991, 6.506, 20.45], [0.232, 4.86, 21.863], [3.109, 6.56, 23.939], [8.037, 4.508, 22.384], [5.721, 1.424, 19.71], [0.612, 3.019, 23.848], [8.482, 6.385, 24.029], [6.769, 9.964, 22.328], [7.048, 2.904, 20.204], [1.507, 9.916, 20.278], [5.482, 4.942, 21.947], [8.286, 6.354, 17.742], [5.577, 1.303, 22.092], [2.882, 6.595, 18.628], [4.252, 8.242, 23.449], [1.942, 3.015, 22.322], [5.766, 8.037, 19.737], [2.765, 8.269, 22.035], [1.654, 9.965, 22.405], [9.266, 1.228, 18.129], [4.304, 1.056, 23.702], [10.459, 1.073, 19.729], [9.464, 9.768, 19.785], [9.674, 8.035, 23.606], [0.422, 6.445, 23.91], [5.467, 8.21, 21.798], [2.842, 4.807, 22.094], [0.211, 1.152, 21.95], [5.83, 1.746, 24.71], [2.862, 2.686, 18.729], [6.501, 1.758, 17.969], [8.7, 2.965, 24.41], [6.978, 6.334, 22.512], [0.2, 4.72, 19.627], [8.088, 0.875, 22.98], [1.584, 3.069, 20.3], [4.372, 4.943, 23.603], [5.992, 4.645, 19.991], [6.756, 7.867, 17.952], [3.094, 2.892, 16.798], [9.614, 6.558, 19.465], [3.528, 3.02, 23.773], [9.746, 7.55, 16.643], [4.673, 6.117, 19.294], [6.412, 10.007, 20.254], [5.6, 6.772, 23.886], [2.782, 1.151, 22.18], [1.735, 6.469, 22.341], [8.22, 2.91, 18.238], [1.433, 1.212, 18.348], [6.06, 4.298, 24.39], [3.85, 0.892, 19.093], [2.644, 10.003, 18.119], [0.971, 6.058, 15.125], [0.16, 8.259, 19.854], [6.889, 2.813, 23.47], [9.426, 4.262, 14.142], [2.913, 1.16, 14.876], [5.77, 4.01, 15.756], [5.085, 8.247, 16.392], [7.022, 4.745, 18.242], [1.31, 4.031, 15.981], [5.204, 6.799, 12.277], [3.666, 0.968, 11.844], [9.201, 10.378, 16.105], [1.399, 9.889, 16.349], [4.533, 3.288, 19.665], [1.868, 4.776, 18.269], [4.028, 10.037, 16.631], [9.254, 6.418, 14.629], [3.985, 8.493, 18.868], [2.523, 5.912, 13.444], [8.783, 4.567, 11.634], [1.062, 8.448, 11.682]]}, "structure_after_r2SCAN": {"cell_angstrom": [10.5, 10.5, 30.0], "elements": "Si Si O O Si O Si O Si Si O O O O O O Si O O Si O O Si O O O O O Si O O O O Si O O Si Si O O Si O Si Si O O Si Si O O O O O O Si O O O O O O O Si O O Si O Si Si O O Si O O O O O O Hf O Hf O O O Hf O O O O O O O Hf O O Hf O O O Hf O Hf Hf Hf Hf O Hf O Hf Hf O Hf O O O O O Hf O O Hf Hf O O Hf Hf O O O O O O O O O Hf Hf O O O Hf O Hf Hf O Ba Ba Dy O Dy O O Ba O O O O Dy O Dy Ba O", "tags": "010100001110000111011110010011111110011000011100010101100011100111101110222111122111211111221222111121221221211221212112212121111211122211211112111111111111111111", "positions_angstrom": [[4.026, 0.804, 6.259], [7.054, 1.927, 12.736], [7.85, 9.579, 5.413], [7.581, 6.784, 9.946], [6.425, 9.243, 6.171], [7.815, 1.216, 8.627], [9.622, 6.257, 6.089], [5.628, 2.714, 8.907], [4.414, 7.529, 11.077], [2.176, 0.741, 11.462], [0.877, 5.798, 12.139], [0.784, 2.546, 5.568], [5.471, 4.987, 5.62], [0.204, 5.222, 5.388], [9.85, 6.064, 7.707], [5.072, 7.47, 9.558], [6.634, 1.7, 9.679], [1.991, 10.423, 10.032], [6.724, 6.075, 7.681], [6.229, 6.391, 9.194], [0.478, 4.095, 9.823], [3.316, 3.955, 10.224], [1.863, 3.193, 10.08], [9.876, 7.841, 5.742], [8.093, 5.905, 5.579], [7.458, 8.42, 11.997], [2.8, 4.302, 5.508], [1.184, 4.244, 7.581], [6.703, 7.332, 12.99], [5.768, 0.393, 10.09], [1.184, 6.48, 9.401], [2.243, 2.194, 8.89], [8.443, 2.771, 15.882], [4.624, 3.975, 9.222], [5.687, 5.013, 9.855], [3.598, 0.368, 7.793], [8.024, 10.09, 8.537], [1.001, 6.949, 10.998], [7.798, 6.17, 13.07], [4.524, 2.376, 6.103], [1.084, 0.961, 5.872], [5.212, 10.276, 5.787], [9.383, 9.387, 5.983], [8.371, 7.984, 10.73], [1.502, 2.226, 11.343], [4.498, 9.092, 11.533], [1.238, 4.073, 5.969], [2.177, 0.593, 8.582], [4.113, 4.438, 7.76], [8.579, 1.828, 13.385], [6.049, 7.687, 5.772], [2.988, 6.829, 11.164], [2.629, 0.649, 5.391], [8.388, 9.397, 9.926], [9.405, 2.771, 14.583], [6.734, 9.429, 7.773], [9.28, 9.691, 7.588], [1.032, 0.646, 7.459], [7.292, 2.27, 11.066], [10.598, 8.565, 14.073], [1.608, 0.028, 12.804], [10.432, 10.447, 5.29], [4.257, 4.004, 6.203], [6.172, 0.512, 12.678], [6.236, 3.065, 13.428], [1.352, 8.903, 13.107], [9.764, 7.219, 10.887], [0.467, 5.274, 8.601], [5.105, 0.067, 11.529], [6.261, 8.018, 14.353], [2.572, 8.182, 13.909], [6.55, 6.152, 6.086], [6.026, 9.77, 23.677], [8.492, 8.351, 22.334], [3.476, 9.894, 23.79], [10.075, 3.008, 19.664], [10.093, 4.551, 17.58], [3.57, 6.953, 16.385], [1.593, 7.87, 15.898], [0.499, 9.921, 23.833], [10.328, 1.347, 23.48], [1.893, 8.096, 18.006], [0.712, 8.159, 21.736], [2.087, 6.501, 20.034], [10.095, 4.684, 23.347], [0.345, 2.156, 15.016], [8.019, 5.975, 15.818], [2.907, 3.953, 14.16], [7.45, 6.488, 20.213], [0.716, 4.848, 21.641], [3.588, 6.551, 23.718], [8.516, 4.499, 22.163], [6.161, 1.387, 19.503], [1.092, 3.01, 23.627], [8.961, 6.376, 23.808], [7.248, 9.955, 22.107], [7.506, 2.872, 19.986], [1.981, 9.901, 20.043], [5.964, 4.922, 21.727], [8.712, 6.354, 17.593], [6.056, 1.295, 21.871], [3.327, 6.541, 18.415], [4.731, 8.233, 23.228], [2.421, 3.006, 22.101], [6.211, 8.018, 19.536], [3.244, 8.26, 21.814], [2.132, 9.957, 22.184], [9.759, 1.248, 17.919], [4.783, 1.047, 23.481], [10.948, 1.078, 19.517], [9.95, 9.761, 19.541], [10.153, 8.026, 23.385], [0.901, 6.436, 23.689], [5.941, 8.189, 21.583], [3.321, 4.798, 21.873], [0.69, 1.142, 21.728], [6.309, 1.737, 24.489], [3.322, 2.668, 18.508], [6.964, 1.678, 17.775], [9.178, 2.956, 24.189], [7.457, 6.325, 22.29], [0.658, 4.704, 19.432], [8.567, 0.866, 22.759], [2.051, 3.035, 20.081], [4.85, 4.934, 23.382], [6.442, 4.611, 19.786], [7.21, 7.886, 17.771], [3.528, 2.928, 16.579], [10.075, 6.532, 19.291], [4.007, 3.011, 23.552], [10.121, 7.528, 16.514], [5.145, 6.074, 19.01], [6.867, 9.98, 20.04], [6.08, 6.763, 23.665], [3.261, 1.142, 21.96], [2.214, 6.461, 22.12], [8.664, 2.889, 18.063], [1.894, 1.218, 18.107], [6.539, 4.29, 24.169], [4.299, 0.87, 18.863], [3.059, 9.986, 17.923], [1.27, 5.993, 15.015], [0.616, 8.24, 19.651], [7.368, 2.804, 23.249], [9.666, 4.231, 13.957], [3.342, 1.185, 14.702], [6.107, 4.058, 15.733], [5.441, 8.209, 16.308], [7.482, 4.714, 18.052], [1.582, 3.953, 15.842], [5.331, 6.766, 12.211], [3.768, 1.005, 11.735], [9.52, 10.32, 15.985], [1.756, 9.845, 16.162], [4.998, 3.261, 19.428], [2.299, 4.744, 18.068], [4.406, 10.018, 16.429], [9.576, 6.402, 14.452], [4.429, 8.451, 18.636], [2.734, 5.834, 13.315], [8.876, 4.496, 11.558], [1.207, 8.462, 11.569]]}, "notes_on_the_results": {"known_limit": "Where our DFT code holds a lanthanide's 4f shell in the core, it uses pslibrary's PAW files with an added f projector. That projector was set by agreement with VASP, so a repeat in VASP isn't wholly independent. "}, "run_times": ["melt and quench of 2 cells with the learned potential PET-MAD, 64 runs (162 atoms): 2,044 to 5,319 s each on 4 vCPUs (AMD EPYC, Intel Xeon).", "r²SCAN relaxation in our DFT code, 128 runs (162 atoms): 120 to 1,355 s each on 16 vCPUs (AMD EPYC, Intel Xeon).", "HSE06 single point in our DFT code, 4 runs (162 atoms): 487 to 841 s each on 16 vCPUs (AMD EPYC)."]}